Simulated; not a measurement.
{"formula": "BaGa2GeSe6", "space_group": "P1", "property": "band gap under pressure", "method": {"name": "r²SCAN+rVV10, from cells of slightly less and more volume with the shape and atoms relaxed, at 0 K", "program": "dft", "known_error": "In our tests of r²SCAN on nine mostly stiff crystals without moments, the gap's dE/d ln V was on average 1.0 eV from the measured one and its dE/dP 7 meV per GPa, though a soft crystal's error per GPa can be many times that."}, "notes": ["The remaining notes are on the crystal's structure and ground state.", "The gap in r²SCAN+rVV10 is typically 20 to 30% too narrow, by our tests."], "caution": "Some of these results are doubtful; see the notes after them.", "values": {"gap_slope_with_pressure_meV_per_GPa": -72.4, "gap_slope_with_log_volume_eV": 2.43, "least_direct_gap_slope_with_log_volume_eV": null, "hydrostatic_bulk_modulus_GPa": 33.6}, "structure": {"cell": {"a": 6.482, "b": 6.543, "c": 6.621, "alpha": 99.33, "beta": 102.23, "gamma": 99.08}, "sites": [["Ba", "1a", 0, 0, 0], ["Ga", "1a", 0.5412, 0.394, 0.8313], ["Ga", "1a", 0.806, 0.5329, 0.4162], ["Ge", "1a", 0.389, 0.8206, 0.5576], ["Se", "1a", 0.1259, 0.5893, 0.2783], ["Se", "1a", 0.2496, 0.1347, 0.5843], ["Se", "1a", 0.4455, 0.7372, 0.8956], ["Se", "1a", 0.5755, 0.2554, 0.1467], ["Se", "1a", 0.7219, 0.881, 0.4672], ["Se", "1a", 0.8866, 0.4474, 0.7573]], "relaxed_in": "r²SCAN+rVV10", "starting_structure": "a calculated one from the Materials Project"}, "ground_state": {"method": "r²SCAN+rVV10", "program": "dft", "energy_above_hull_meV_per_atom": 0, "band_gap_eV": 2.25, "magnetic_order": "none"}, "notes_on_the_results": {"notes": ["With 2% less and more volume (steps of 0.02 in ln V), and the shape and atoms relaxed, the pressure changes by +0.71 and −0.63 GPa, which is a bulk modulus of 33.6 GPa. Each 1% of volume changes a by 0.33%, b by 0.32% and c by 0.40%, and the angles too.", "The r²SCAN+rVV10 gap changes by −49 meV when squeezed and by +49 meV when stretched, so dE/d ln V is 2.43 eV and dE/dP is −72.4 meV per GPa.", "The least direct gap changes by −48 meV when squeezed and by +2 meV when stretched. Those make no single slope. The squeezed side alone gives a dE/d ln V of 2.41 eV and the stretched side 0.10, and neither counts as a result."]}, "run_times": {"this_property": ["r²SCAN+rVV10 relaxation in a fixed cell, 11 runs (10 atoms, 168 k-points): from 20 s (1 step) to 79 s (6 steps) on 16 vCPUs (AMD EPYC), summing to 10 min.", "r²SCAN+rVV10 single point with band energies, 3 runs (10 atoms, 48 k-points): from 13 s (bands at 77 k-points) to 20 s (bands at 78 k-points) on 16 vCPUs (AMD EPYC), summing to 47 s.", "Together these used 2.9 vCPU-hours."]}}